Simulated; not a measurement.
{"formula": "C6H12O2N2", "space_group": "P-1", "property": "refractive index and optical absorption", "method": {"name": "r²SCAN+rVV10 by independent particles, moved to HSE06's gap, without excitons, local fields, phonons or spin–orbit coupling", "program": "dft", "known_error": "In our tests on three crystals of molecules or rare-gas atoms the refractive index was 6 to 9% too high, partly because their relaxed cells are denser than the measured ones."}, "notes": ["Local fields, which are strong in a molecule or a molecular ion, would lower the index most along its bonds, and can halve the birefringence, though they hardly changed a carbonate's.", "The onsets rest on HSE06's gap, which is too narrow in such crystals, and leave out excitons, which lower a real edge and so take back much of that error, or reverse it. In our two tests, that gap lay 0.3 and 0.4 eV above the measured edge of absorption.", "Coordinates of k are in the reciprocal axes of the conventional cell.", "The remaining notes are on the crystal's structure and ground state.", "In a crystal of molecules, the gap in r²SCAN+rVV10 was typically 35 to 45% narrower than by G₀W₀ in our tests."], "caution": "The crystal's structure or ground state is in some doubt; see the notes after the results.", "values": {"refractive_index_at_long_wavelengths": 1.63, "electronic_permittivity": 2.66, "refractive_index_at_589_nm": 1.65, "refractive_index_at_589_nm_by_polarisation": {"at 51° from b": 1.54, "at 27° from c": 1.65, "at 4° from a": 1.75}, "birefringence_at_long_wavelengths": 0.196, "birefringence_at_589_nm": 0.208, "abbe_number": 58, "onset_of_direct_absorption_at_1_per_μm_eV": 6.25, "onset_above_band_gap_eV": 0.24, "onset_of_direct_absorption_at_10_per_μm_eV": 6.64, "direct_absorption_at_589_nm_per_μm": 0, "efficiency_of_an_ideal_solar_cell_0.5_μm_thick_by_direct_absorption_percent": 0.0}, "structure": {"cell": {"a": 5.066, "b": 5.346, "c": 6.978, "alpha": 66.83, "beta": 85.87, "gamma": 72.36}, "sites": [["C", "2i", 0.0441, 0.4418, 0.4154], ["C", "2i", 0.1025, 0.7751, 0.808], ["C", "2i", 0.1901, 0.6259, 0.6592], ["H", "2i", 0.1158, 0.5959, 0.2829], ["H", "2i", 0.2213, 0.2488, 0.4753], ["H", "2i", 0.2778, 0.7628, 0.5254], ["H", "2i", 0.2448, 0.9489, 0.9761], ["H", "2i", 0.3611, 0.4312, 0.7357], ["H", "2i", 0.4994, 0.788, 0.8425], ["O", "2i", 0.1434, 0.1568, 0.1446], ["N", "2i", 0.2991, 0.8361, 0.8825]], "relaxed_in": "r²SCAN+rVV10", "starting_structure": "a measured one from the Crystallography Open Database"}, "ground_state": {"method": "r²SCAN+rVV10", "program": "dft", "energy_above_hull_meV_per_atom": 61, "magnetic_order": "none"}, "notes_on_the_results": {"notes": ["Every transition is moved up by 1.18 eV, which makes the least direct gap 6.17 eV, as in HSE06. The band gap in HSE06 is 6.01 eV, and without phonons nothing is absorbed between the two.", "The transition across r²SCAN+rVV10's least direct gap, at the zone-boundary point k = (0, 0.5, 0.5), is forbidden or nearly so: its Kane energy 2|p|²/m is under 0.01 eV. The first transition at that point whose mean Kane energy is 1 eV or more lies 0.08 eV higher.", "Some polarisation reaches 1 per μm at 6.21 eV, and at 6.63 eV all of them do, a spread of 0.42 eV. The first polarisation lies at 21° from a and the last at 41° from c, 88° apart.", "Up to 13 eV, the mean ε₂, smoothed by 0.1 eV, has peaks of 2.4 at 7.4 eV and 2.0 at 10.1 eV.", "The remaining notes are on the crystal's structure and ground state.", "Its volume ends 9% smaller than in the measured structure from which it began. The calculation leaves out thermal and zero-point expansion.", "Learned potentials relaxed some other structures of this formula and put them higher, and DFT didn't calculate them, so one may still be lower."]}, "run_times": {"this_property": ["HSE06 single point with band energies (22 atoms, 36 k-points, bands at 6 k-points): 11 s on 16 vCPUs (AMD EPYC).", "r²SCAN+rVV10 single point with independent-particle optics (22 atoms, 120 k-points, 76 bands, k·p interpolation between the k-points): 15 s on 16 vCPUs (AMD EPYC).", "r²SCAN+rVV10 single point with independent-particle optics (22 atoms, 120 k-points, 1 k-point for the optics, 34 empty bands): 9 s on 16 vCPUs (AMD EPYC).", "Together these used 9.3 vCPU-minutes."]}}